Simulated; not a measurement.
{"formula": "RbV3F9", "space_group": "P6/mmm", "property": "orbital make-up of the electronic states", "method": {"name": "r²SCAN+U (U = 1 eV on V), with Löwdin's projections of the states", "program": "our DFT code", "known_error": "In our tests on eleven compounds of Cr to Ni, VASP's U, which acts on other orbitals than our DFT code's, gave the d states 1 to 9 points more of the valence edge, in one made the lowest empty state another band's, and moved the d states' centre up by up to 0.4 eV and the anion's p down by up to 0.6 in the five where those were compared, while another choice of orbitals often changes a share by 10 to 60% of itself."}, "notes": ["Our DFT code projects the states on free atoms' orbitals, made orthogonal by Löwdin's method, and our own script averages over energy, so counts and shares are approximate.", "A shell's centre is the mean energy of the middle 80% of its filled states, over all its element's atoms, and its marks are the means around their 10% and 90% points. Its count includes its share of the bonds, so a formally empty shell has one too.", "What a shell has below the lowest energy that is counted, as in the 2s bands of N, O and F, is left out, so its count can be short.", "Energies are from the Fermi level, and states are counted down to −12 eV, or −17 for Rb 4p. A shell may have gaps between its marks, so its centre is a mean and needn't be a level. Weight in a distant band can pull a mark far out, and the centre too.", "The U lowers the filled states of the shell that it acts on and raises the empty ones, so these figures depend on its size.", "Densities of states are of both spins, and are converged to about 5%, except beside narrow peaks and in dips. Those at the Fermi level are averaged over about 0.1 eV, so beside a steep edge they take in its tail.", "The empty d shell of Rb isn't projected on, though those of Ca, Sr and Ba are. So the other atoms' figures take in part of that weight, and can read up to about a fifth higher than they would beside one of those three.", "The rest of the states lies in shells that aren't named, such as most elements' outer s, or in no orbital, as between the atoms. Most metals' empty p shells aren't projected on, so their neighbours' counts and shares take in part of that weight.", "These states are calculated without spin–orbit coupling, which would split Rb 4p.", "The remaining notes are on the crystal's structure and ground state.", "r²SCAN+U can choose the wrong magnetic order, or give one to a crystal that really has none."], "caution": "The crystal's structure or ground state is in some doubt; see the notes after the results.", "structure": {"cell": {"a": 7.504, "c": 3.909}, "sites": [["Rb", "1a", 0, 0, 0], ["V", "3g", 0.5, 0, 0.5], ["F", "3f", 0.5, 0, 0], ["F", "6m", 0.2013, 0.4026, 0.5]], "relaxed_in": "r²SCAN+U (U = 1 eV on V)", "starting_structure": "a calculated one from the Alexandria database"}, "values": {"filled_shells": {"Rb 4p": {"electrons_per_atom": 6.0, "centre_eV": -11.91, "lower_mark_eV": -12.1, "upper_mark_eV": -11.8}, "V 3d": {"electrons_per_atom": 3.1, "centre_eV": -2.74, "lower_mark_eV": -7.6, "upper_mark_eV": -0.5}, "F 2p": {"electrons_per_atom": 5.7, "centre_eV": -6.37, "lower_mark_eV": -7.8, "upper_mark_eV": -5.3}}, "states_at_the_fermi_level_per_eV_per_atom": 0.28, "mean_states_per_eV_per_atom_in_ranges_from_the_fermi_level": {"−1.5 to 0 eV": 0.34, "−0.3 to 0 eV": 0.17, "0 to 0.3 eV": 0.29, "0 to 1.5 eV": 0.1}, "shares_at_the_fermi_level_percent": {"V 3d": 89, "F 2p": 10, "the rest": 1}, "states_at_the_fermi_level_per_eV_per_atom_of_its_element": {"V 3d": 1.07, "F 2p": 0.042}}, "ground_state": {"method": "r²SCAN+U", "program": "our DFT code", "energy_above_hull_meV_per_atom": 0, "magnetic_order": "ferromagnetic"}, "notes_on_the_results": {"notes": ["Within 1.5 eV of the Fermi level the density of states, per eV and atom and averaged over about 0.1 eV, is highest (0.79) at −1.25 eV. It stays above half of that from −1.38 to −0.88 eV. Within 1.5 eV of the Fermi level it is lowest (0.000) at +1.30 eV.", "The remaining notes are on the crystal's structure and ground state.", "The electrons with a U may settle in several states, and this is the lowest that a search found in this cell.", "The crystal comes out as a metal with its U, which suits insulators: a U favours moments, and an order of charges or orbitals that would open a gap can be missed."]}, "run_times": {"this_property": ["Our DFT code, r²SCAN+U single point with density of states (13 atoms, 324 k-points, 1,700-point k-mesh for the density of states, spin-polarised): 19 s on 16 vCPUs (AMD EPYC)."]}}